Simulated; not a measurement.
{"formula": "KEuZnTe3", "space_group": "Cmcm", "property": "relaxed structure and formation energy", "method": {"name": "r²SCAN+rVV10", "program": "dft"}, "notes": ["A learned potential took the relaxation's first steps, and DFT finished it. No distortion of lower symmetry was looked for, except any that an order of spins or orbitals brings, so the crystal may be unstable against one.", "The values with spin–orbit coupling rest on a further run, with no atom moved and the spins started along c. All the others leave it out.", "The hull is built from a list of measured and predicted phases of these elements, in the same method. Most of those were relaxed by a learned potential and then loosely by DFT, which in a few left the potential's cell as it was.", "The states at the Fermi level are averaged over about 0.1 eV.", "A label such as Te1 counts that element's sites, in the structure's order.", "Our list of phases has no other structure of this formula, so none was compared.", "r²SCAN puts Eu's filled 4f levels too high, which narrows the gap of a compound of divalent Eu or closes it, and its volume can be 5% too small."], "caution": "Some of these results are doubtful; see the notes after them.", "values": {"formation_energy_eV_per_atom": -1.15, "energy_above_hull_meV_per_atom": 44, "cohesive_energy_eV_per_atom": 3.24, "band_gap_eV": 0.0, "states_at_fermi_level_per_eV_per_atom": 0.54, "unenhanced_sommerfeld_coefficient_mJ_per_K2_per_mol_of_atoms": 1.28, "density_g_per_cm3": 5.28, "volume_Å3_per_atom": 33.51, "magnetic_order": "antiferromagnetic", "kind_of_order_is_decided_in_this_method": true, "net_moment_μB_per_formula_unit": 0.0, "formation_energy_with_spin_orbit_eV_per_atom": -1.158, "band_gap_with_spin_orbit_eV": 0.0, "states_at_fermi_level_with_spin_orbit_per_eV_per_atom": 0.6, "dimensions_of_bonding": 3, "is_polar": false, "nearest_neighbours_Å": {"Zn–Te": 2.64, "Eu–Te": 3.15, "K–Te": 3.51}, "neighbours": {"K": "8 Te (2 at 3.51, 4 at 3.57 and 2 at 4.15 Å) and 2 Zn at 3.94 Å [1 more Te at 4.90 Å]", "Eu": "6 Te (4 at 3.15 and 2 at 3.16 Å) [EuTe₆ octahedron]", "Zn": "4 Te (2 at 2.64 and 2 at 2.74 Å) [ZnTe₄ tetrahedron]", "Te1": "2 Zn at 2.74 Å (107° apart), 2 Eu at 3.16 Å and 2 K at 3.51 Å", "Te2": "1 Zn at 2.64 Å, 2 Eu at 3.15 Å and 3 K (2 at 3.57 and 1 at 4.15 Å)"}, "shortest_distances_of_other_pairs_Å": {"Eu–Zn": 3.76}, "lowest_mixture_of_other_formulas": [{"formula": "KEu3Te4", "space_group": "P6_3/mmc", "share_of_atoms": 0.444, "formation_energy_eV_per_atom": -1.764, "structure_is_by_analogy": true}, {"formula": "ZnTe", "space_group": "F-43m", "share_of_atoms": 0.278, "formation_energy_eV_per_atom": -0.534, "structure_is_from": "the Materials Project"}, {"formula": "K2Te3", "space_group": "Pnma", "share_of_atoms": 0.139, "formation_energy_eV_per_atom": -0.858, "structure_is_from": "the Materials Project"}, {"formula": "K2ZnTe2", "space_group": "Ibam", "share_of_atoms": 0.139, "formation_energy_eV_per_atom": -1.029, "structure_is_from": "the Materials Project"}], "energy_above_that_mixture_meV_per_atom": 44}, "structure": {"cell": {"a": 4.394, "b": 15.283, "c": 11.976}, "sites": [["K", "4c", 0, 0.2541, 0.25], ["Eu", "4a", 0, 0, 0], ["Zn", "4c", 0, 0.5404, 0.25], ["Te", "4c", 0, 0.9336, 0.25], ["Te", "8f", 0, 0.3624, 0.5679]], "relaxed_in": "r²SCAN+rVV10", "before_relaxation": {"source": "a guess, made by putting other elements into a structure that a learned potential had relaxed, and scaling its cell", "space_group": "Cmcm", "cell": {"a": 4.468, "b": 16.009, "c": 11.85}, "sites": [["K", "4c", 0, 0.2475, 0.25], ["Eu", "4a", 0, 0, 0], ["Zn", "4c", 0, 0.5343, 0.25], ["Te", "4c", 0, 0.9304, 0.25], ["Te", "8f", 0, 0.3715, 0.564]]}}, "notes_on_the_results": {"notes": ["Through its 6 Te, Eu shares edges with 2 Eu and 4 Zn, and corners with 2 Eu (Eu–Te–Eu 143°). Through its 4 Te, Zn shares edges with 4 Eu, and corners with 2 Zn (Zn–Te–Zn 107°). That count leaves out K.", "The formation energy is relative to bcc K, distorted bcc Eu (antiferromagnetic in r²SCAN+rVV10), hcp Zn and trigonal Te.", "r²SCAN+rVV10 can choose the wrong magnetic order in a metal."], "on_the_method": {"known_error": "On compounds with a large volume per atom in our tests, it missed measured formation enthalpies by 0.06 eV per atom and volumes by 1.7% on average. Its competing phases and elements may have used any of our builds. Put on one zero, their energies agreed within 0.13 meV per atom in nine of ten, but about one magnetic run in fifty ended in another state."}}, "run_times": {"relaxation_and_ground_state": ["The learned potential PET-OMat, first guess at the structure, which DFT may not use (12 atoms): 13 s on 4 vCPUs (AMD EPYC).", "r²SCAN+rVV10 single point (12 atoms, 24 k-points, spin-polarised): 41 s on 4 vCPUs (Intel Xeon).", "r²SCAN+rVV10 single point, 13 runs (spin-polarised): from 15 s (12 atoms, 96 k-points, light settings) to 2.3 min (48 atoms, 36 k-points, light settings) on 16 vCPUs, summing to 8.4 min.", "r²SCAN+rVV10 relaxation (12 atoms, 120 k-points, spin-polarised, 6 steps): 35 s on 16 vCPUs (Intel Xeon).", "r²SCAN+rVV10 single point with band energies (24 atoms, 144 k-points, bands at 87 k-points, spin-polarised): 2.6 min on 16 vCPUs (Intel Xeon).", "r²SCAN+rVV10 single point with density of states (24 atoms, 24 k-points, 192-point k-mesh for the density of states, spin-polarised): 26 s on 16 vCPUs (AMD EPYC).", "r²SCAN+rVV10+SOC single point with density of states (24 atoms, 24 k-points, 192-point k-mesh for the density of states): 4.2 min on 16 vCPUs (Intel Xeon).", "Together these used 4.4 vCPU-hours."]}}